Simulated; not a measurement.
{"formula": "ThRu3B2", "space_group": "P6/mmm", "property": "Mössbauer parameters", "of": {"nucleus": "99Ru"}, "method": {"name": "r²SCAN", "program": "dft", "known_error": "In our tests its isomer shifts missed 11 measured ones by 0.06 mm/s on average, of a range of 1.9."}, "notes": ["The parameters are for atoms at rest. Velocities are for the γ ray of 89.4 keV. The coupling is eQVzz, for the excited level's tabulated quadrupole moment Q of +231 mb (Stone, IAEA, INDC(NDS)-0833, 2021).", "The isomer shift is against Ru metal, from the density at the nucleus by a straight line that is fitted to the measured shifts of 11 sites. Four of those are complex ions, which we calculated in salts of our own choice. We haven't compared this nucleus's calculated couplings with measured ones.", "Spin–orbit coupling is left out, which can move the gradients at and beside Th. In our tests it moved some heavy elements' by next to nothing, and Bi's in Bi₂Se₃ by over half."], "values": {"sites": {"Ru": {"isomer_shift_mm_per_s": -0.19, "quadrupole_coupling_mm_per_s": -0.57, "Vzz_1e21_V_per_m2": -7.36, "asymmetry": 0.22, "Vzz_axis": "at right angles to c"}}}, "structure": {"cell": {"a": 5.515, "c": 3.075}, "sites": [["Th", "1a", 0, 0, 0], ["Ru", "3g", 0.5, 0, 0.5], ["B", "2c", "1/3", "2/3", 0]], "relaxed_in": "r²SCAN", "starting_structure": "a measured one from the Crystallography Open Database"}, "ground_state": {"method": "r²SCAN", "program": "dft", "energy_above_hull_meV_per_atom": 18, "magnetic_order": "none"}, "notes_on_the_results": {"notes": ["By Löwdin's projections, Ru's d orbitals hold 7.23 electrons, and dxy + dx²−y² − (dxz + dyz)/2 − dz² is +0.22, with z along the axis of Vzz. These counts move charge from anions to cations, so they compare only between sites with like neighbours, and to about 0.03 electron. A positive imbalance makes Vzz more positive, but uneven p orbitals, which aren't counted, often outweigh it."]}, "run_times": {"this_property": ["r²SCAN single point with electric field gradients, 2 runs (6 atoms): 16 s (3,024 k-points) and 25 s (6,075 k-points) on 4 vCPUs (AMD EPYC).", "r²SCAN single point (6 atoms, 1,296 k-points): 12 s on 4 vCPUs (AMD EPYC).", "Together these used 3.5 vCPU-minutes."]}}